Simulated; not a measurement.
{"formula": "RbYTe4", "space_group": "P4/nbm", "property": "electric field gradients and quadrupole couplings", "method": {"name": "r²SCAN+rVV10", "program": "dft", "known_error": "In our tests on 74 crystals, 83 quadrupole couplings of various elements lay typically 10% from the measured ones, and within 25% four times in five, though small ones can be far off."}, "notes": ["The gradients are for atoms at rest. Vzz is the tensor's principal value of largest size. A coupling is the size of eQVzz/h, for the isotope's tabulated quadrupole moment Q (Stone, IAEA, INDC(NDS)-0833, 2021).", "Spin–orbit coupling is left out, which can move the gradients at and beside Te. In our tests it moved some heavy elements' by next to nothing, and Bi's in Bi₂Se₃ by over half."], "caution": "The crystal's structure or ground state is in some doubt; see the notes after the results.", "values": {"sites": {"Rb": {"Vzz_1e21_V_per_m2": -1.72, "asymmetry": 0.0, "Vzz_axis": "along c", "isotope": "87Rb", "quadrupole_coupling_size_MHz": 5.55, "highest_NQR_line_MHz": 2.77}, "Y": {"Vzz_1e21_V_per_m2": 1.93, "asymmetry": 0.0}, "Te": {"Vzz_1e21_V_per_m2": 71.9, "asymmetry": 0.2}}}, "structure": {"origin_choice": 2, "cell": {"a": 6.848, "c": 8.968}, "sites": [["Rb", "2a", 0.25, 0.25, 0], ["Y", "2b", 0.25, 0.25, 0.5], ["Te", "8m", 0.1055, 0.8945, 0.2965]], "relaxed_in": "r²SCAN+rVV10", "starting_structure": "a calculated one from the Alexandria database"}, "ground_state": {"method": "r²SCAN+rVV10", "program": "dft", "energy_above_hull_meV_per_atom": 0, "magnetic_order": "none"}, "notes_on_the_results": {"notes": ["The remaining notes are on the crystal's structure and ground state.", "In r²SCAN+rVV10, a gap as narrow as this crystal's is often half the real one, or less."]}, "run_times": {"this_property": ["r²SCAN+rVV10 single point with electric field gradients (12 atoms, 96 k-points): 24 s on 4 vCPUs (Intel Xeon)."]}}